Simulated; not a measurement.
{"material": "amorphous Ge₃₁In₁₈S₄₁Te₁₀", "nominal_atomic_percent": {"Ge": 31.0, "In": 18.0, "S": 41.0, "Te": 10.0}, "how_its_cells_were_made": "A learned potential (a NEP) cooled 6 melts of about 100 atoms (starting temperature 1200 K) at 0.7 K/ps, under 0.3 GPa, and another, PET-MAD, annealed them. VASP, in r²SCAN+rVV10 without spin, then relaxed each glass's atoms and volume at 0 K. The melts were cooled under a load, which was chosen to bring six trial glasses near their measured densities. So fast a quench leaves more disorder than a real glass has, and the composition may really crystallise or unmix.", "cell": "Number 2 of 6. One cell's values scatter about the glass's.", "atoms_in_the_cell": {"Ge": 31, "In": 18, "S": 41, "Te": 10}, "structure": {"method": "A learned potential's quench, last relaxed in r²SCAN+rVV10 by our DFT code.", "cubic_cell_side_angstrom": 13.671, "positions_angstrom": {"Ge": [[10.72, 7.44, 6.3], [13.54, 0.4, 13.54], [3.53, 11.32, 1.13], [2.42, 4.02, 6.89], [12.76, 3.78, 11.21], [1.66, 6.51, 3.64], [4.32, 12.14, 5.13], [10.89, 10.59, 4.54], [5.75, 4.02, 10.74], [9.48, 2.49, 3.86], [4.56, 10.61, 8.57], [10.25, 9.09, 0.6], [1.21, 6.72, 12.69], [12.13, 7.23, 3.15], [1.51, 0.33, 3.19], [3.47, 4.05, 11.84], [10.95, 11.24, 11.14], [0.23, 6.71, 8.12], [2.82, 3.45, 4.31], [1.68, 1.09, 7.01], [1.49, 2.55, 0.45], [5.22, 2.24, 3.57], [5.33, 11.73, 2.94], [12.53, 10.22, 13.63], [6.6, 0.18, 2.82], [8.44, 6.41, 2.81], [1.49, 9.28, 3.16], [3.76, 9.75, 11.88], [5.2, 8.28, 3.56], [12.74, 4.38, 5.64], [10.13, 0.64, 9.83]], "In": [[6.51, 5.14, 6.35], [13.62, 0.15, 10.1], [10.21, 4.0, 8.05], [8.27, 8.27, 6.88], [11.02, 7.0, 11.06], [5.81, 1.55, 7.66], [5.54, 5.39, 0.87], [11.31, 5.48, 1.18], [3.62, 13.33, 12.08], [0.76, 4.3, 9.09], [8.21, 12.69, 5.89], [11.59, 0.78, 6.66], [9.16, 12.67, 0.02], [0.71, 11.15, 7.43], [0.62, 9.06, 9.21], [7.88, 2.71, 0.46], [5.75, 6.59, 9.43], [7.42, 9.6, 11.6]], "S": [[9.39, 10.64, 6.38], [6.28, 8.93, 8.26], [11.6, 6.61, 8.21], [10.74, 5.59, 4.98], [9.98, 8.4, 2.83], [8.27, 10.29, 0.27], [7.06, 0.33, 0.5], [6.86, 2.79, 5.8], [1.57, 11.79, 2.39], [3.05, 0.31, 5.13], [6.66, 3.74, 2.43], [11.64, 12.43, 9.24], [3.74, 5.51, 3.76], [0.64, 6.35, 5.89], [3.48, 2.3, 8.13], [11.61, 2.03, 4.53], [9.23, 0.66, 7.51], [5.56, 11.19, 11.23], [13.39, 8.69, 1.57], [7.96, 5.9, 8.3], [6.68, 10.14, 3.73], [2.34, 5.71, 10.77], [7.29, 6.98, 4.85], [7.07, 4.5, 12.62], [10.62, 4.53, 10.91], [3.14, 9.01, 9.68], [3.4, 9.01, 1.76], [3.24, 4.74, 0.32], [8.97, 12.58, 11.17], [1.93, 13.06, 8.63], [8.75, 13.64, 3.63], [12.22, 1.55, 11.9], [12.79, 1.99, 8.49], [0.73, 12.5, 12.11], [12.23, 8.93, 5.54], [13.26, 8.13, 11.38], [5.89, 12.8, 6.77], [6.59, 7.47, 1.66], [2.09, 2.27, 11.78], [9.74, 7.1, 13.28], [13.31, 4.92, 13.13]], "Te": [[10.51, 2.63, 1.2], [3.13, 10.02, 6.1], [6.58, 1.55, 10.35], [3.57, 1.05, 1.43], [13.06, 12.45, 5.37], [0.3, 4.17, 3.19], [11.64, 12.59, 1.31], [9.61, 9.16, 9.89], [4.04, 6.16, 7.23], [5.49, 7.57, 12.03]]}}, "density": {"method": "The volume that VASP's r²SCAN+rVV10 gave after the learned potential's quench.", "known_error": "It was about 4% under the measured density in 32 chalcogenide glasses and films.", "g_per_cm3": 4.49}, "thermal_conductivity": {"method": "Calculated by the harmonic theory of Allen and Feldman, in r²SCAN+rVV10 without spin, by our plane-wave PAW DFT code. That relaxed the cell's atoms again at its volume, to 0.003 eV/Å, and found its force constants by perturbation theory, at 300 eV and Γ. They were interpolated to 4×4×4 wavevectors, with the long-ranged forces of the Born charges. A mode's diffusivity sums its couplings to the others by the heat flux, and we gave that sum's delta function a Gaussian's standard deviation of 0.47 meV, which is four spacings of the lower half of the modes. The modes have Bose–Einstein statistics, and the structure is frozen at every temperature. Anharmonicity, the long free paths of sound waves, any electrons' heat and a film's interfaces are left out.", "known_error": "It usually reads low, and it failed its check on changes. For about 35 chalcogenide glasses and films at room temperature, it gave a median of about 0.75 of the measured value, and 0.6 to 1.15 for eight in ten. Most bulk selenides read about 0.7, as did Ge₂Sb₂Te₅, the best-measured film, while one laboratory's films and two Te-rich glasses mostly read high. It followed the changes among bulk Ge–Ga–Se glasses, but among like tellurides it did worse than assuming none. Other temperatures are unchecked, and many such glasses soften or crystallise below 600 K.", "at_300_k_w_per_m_k": 0.223, "along_x_y_and_z_at_300_k_w_per_m_k": [0.224, 0.237, 0.209], "by_temperature_w_per_m_k": {"100 K": 0.186, "150 K": 0.206, "200 K": 0.215, "250 K": 0.22, "300 K": 0.223, "400 K": 0.226, "500 K": 0.228, "600 K": 0.229}}, "dielectric_response": {"method": "Perturbation theory in r²SCAN+rVV10 by our DFT code, on one shifted k-point, with the ions' part from the harmonic modes at Γ. One soft mode can dominate that part in a cell.", "known_error": "These weren't checked against measurements, and defect levels in a quenched cell's gap can inflate them. In 99 chalcogenide cells the electronic constant was a median 6% above that of a method in VASP, and the static one 9%. In this cell, the program warned that the k-points may be too few for this response.", "electronic_dielectric_constant": 10.7, "static_dielectric_constant": 24.5, "mean_born_charges_e": {"Ge": 2.25, "In": 2.95, "S": -2.53, "Te": -1.95}}, "run_times": ["r²SCAN+rVV10 relaxation, perturbation theory with a field and Allen–Feldman sums in our DFT code (100 atoms): 706 s on 16 vCPUs (AMD EPYC)."]}